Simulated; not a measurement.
{"formula": "BaSn3O4", "space_group": "P-62c", "property": "lattice thermal conductivity", "of": {"temperature_K": 600}, "method": {"name": "the phonons' Boltzmann equation with three-phonon, four-phonon and isotope scattering, and wave-like tunnelling between branches, on forces from r²SCAN", "program": "The DFT code, phono3py 4.13 and FourPhonon 1.3, with our own scripts for the force constants", "known_error": "In our test of r²SCAN near 300 K on 7 crystals with such strongly damped phonons, it was typically a factor of 1.4 from the measured value, and mostly too low."}, "notes": ["The crystal is taken as perfectly ordered, and any mixing of its elements on one kind of site, as in a solid solution, would usually lower the conductivity, and greatly if their masses differ widely.", "The conductivity is a mean over directions, for the perfect lattice as it is at 0 K, whether or not that survives to this temperature.", "The force constants were fitted to the forces in 84 randomly displaced supercells, with Born charges found by perturbation theory with r²SCAN.", "The strongest bonds set the cubic forces' share, which says little of a loosely held atom.", "The carriers' medians are weighted by the heat that each mode carries, and that of the free path needn't be the product of the other two. These medians follow whichever modes still carry the heat, so more scattering can raise them.", "The carriers' speed along a direction is only its part that way, and the figures that name no direction are of the mean.", "Branches are counted from the lowest at each wavevector.", "The phonons' mesh has 441 wavevectors, and a listed mode's share of the heat is that of all its equivalent wavevectors together. The modes nearest Γ also stand for the longer waves that the mesh misses, so their shares, and those of the lowest frequencies, depend on the mesh.", "Tunnelling between branches is in the conductivity, and is left out of the shares of the heat and of the medians.", "The grains' walls are taken to scatter every phonon. The values by axis within one grain have the bulk crystal's tunnelling.", "Wavevectors q are in the reciprocal axes of the conventional cell.", "The values leave out spin–orbit coupling.", "The remaining notes are on the crystal's structure and ground state.", "The gap in r²SCAN is typically 20 to 30% too narrow, by our tests."], "caution": "Some of these results are doubtful; see the notes after them.", "values": {"conductivity_W_per_m_K": 1.8, "conductivity_by_axis_W_per_m_K": {"a": 0.99, "b": 0.99, "c": 3.4}, "isotopically_pure_conductivity_W_per_m_K": 1.8, "conductivity_in_100_nm_grains_W_per_m_K": 1.4, "conductivity_by_axis_within_one_100_nm_grain_W_per_m_K": {"a": 0.75, "b": 0.75, "c": 2.8}, "frequency_below_which_heat_is_carried_in_100_nm_grains_cm-1": {"50%": 44, "90%": 212}, "percent_of_heat_by_the_lowest_three_branches_in_100_nm_grains": 69, "lattice_thermal_diffusivity_mm2_per_s": 0.89, "isochoric_heat_capacity_MJ_per_m3_K": 2.03, "heat_carriers": {"median_free_path_nm": 18, "median_speed_km_per_s": 2.1, "median_lifetime_ps": 8.9, "percent_of_heat_capacity_that_carries_half_the_heat": 0.94}, "heat_carriers_along_the_best_direction": {"median_speed_km_per_s": 2.0, "median_lifetime_ps": 5.5, "percent_of_heat_capacity_that_carries_half_the_heat": 1.1}, "heat_carriers_along_the_worst_direction": {"median_speed_km_per_s": 1.3, "median_lifetime_ps": 16, "percent_of_heat_capacity_that_carries_half_the_heat": 0.19}, "frequency_below_which_heat_is_carried_cm-1": {"50%": 35, "90%": 143}, "percent_of_heat_by_frequency_cm-1": {"0 to 50": 68, "50 to 100": 18, "100 to 150": 5, "150 to 200": 1, "200 to 250": 2, "250 to 300": 1, "300 to 350": 0, "350 to 400": 1, "over 400": 5}, "percent_of_heat_by_branch": {"1": 30, "2": 23, "3": 23, "4": 3, "5": 3, "6": 1, "7 to 48": 17}, "modes_that_carry_the_most_heat": [{"branch": 3, "at": "q = (1/7, 0, 1/9)", "equivalent_wavevectors": 12, "frequency_cm-1": 36, "speed_km_per_s": 3.9, "lifetime_ps": 11, "percent_of_heat": 6.2}, {"branch": 1, "at": "q = (1/7, 0, 1/9)", "equivalent_wavevectors": 12, "frequency_cm-1": 18, "speed_km_per_s": 2.1, "lifetime_ps": 34, "percent_of_heat": 5.4}, {"branch": 2, "at": "q = (1/7, 0, 0)", "equivalent_wavevectors": 6, "frequency_cm-1": 17, "speed_km_per_s": 2.3, "lifetime_ps": 40, "percent_of_heat": 4.6}, {"branch": 3, "at": "q = (1/7, 0, 0)", "equivalent_wavevectors": 6, "frequency_cm-1": 21, "speed_km_per_s": 2.8, "lifetime_ps": 27, "percent_of_heat": 4.5}, {"branch": 2, "at": "q = (1/7, 0, 1/9)", "equivalent_wavevectors": 12, "frequency_cm-1": 21, "speed_km_per_s": 2.1, "lifetime_ps": 21, "percent_of_heat": 3.4}, {"branch": 3, "at": "q = (0, 0, 1/9)", "equivalent_wavevectors": 2, "frequency_cm-1": 28, "speed_km_per_s": 4.4, "lifetime_ps": 24, "percent_of_heat": 3.1}, {"branch": 1, "at": "q = (1/7, 0, 0)", "equivalent_wavevectors": 6, "frequency_cm-1": 10, "speed_km_per_s": 1.4, "lifetime_ps": 74, "percent_of_heat": 3.0}, {"branch": 1, "at": "q = (0, 0, 1/9)", "equivalent_wavevectors": 2, "frequency_cm-1": 15, "speed_km_per_s": 2.4, "lifetime_ps": 59, "percent_of_heat": 2.2}], "heat_capacity_weighted_anharmonic_linewidth_percent_of_frequency": 6.0, "cubic_forces_at_classical_thermal_displacements_percent_of_harmonic": 26, "four_phonon_percent_of_heat_carrying_phonons_scattering": 14, "tunnelling_percent_of_conductivity": 15}, "structure": {"cell": {"a": 7.706, "c": 6.069}, "sites": [["Ba", "2c", "1/3", "2/3", 0.25], ["Sn", "6h", 0.3464, 0.162, 0.25], ["O", "2d", "2/3", "1/3", 0.25], ["O", "6g", 0.3832, 0, 0]], "relaxed_in": "r²SCAN", "starting_structure": "a calculated one, made by putting other elements into a structure from the Materials Project or the Crystallography Open Database and relaxing it with the learned potential PET-OMat"}, "ground_state": {"method": "r²SCAN", "program": "dft", "energy_above_hull_meV_per_atom": 33, "magnetic_order": "none"}, "notes_on_the_results": {"notes": ["The conductivity would be 15% higher without four-phonon scattering, and 1% lower in the relaxation-time approximation.", "Our own correction for the longest sound waves, which phono3py's mesh samples poorly, gives 12% of the conductivity.", "Tunnelling isn't calculated again for the mean values without four-phonon scattering, with one isotope of each element and in grains, but is held at 0.27 W/(m K).", "By the fitted force constants, the lowest optical mode at Γ is 61 cm⁻¹, moving the atoms mostly perpendicular to c, with 48% of its kinetic energy on Sn and 46% on Ba; and the lowest mode of the waves that double the cell, at M, is 26 cm⁻¹, moving the atoms mostly perpendicular to c, with 66% of its kinetic energy on Sn and 25% on Ba. Under 40 cm⁻¹ the fit can be off by tens of cm⁻¹, and can hide a weak instability.", "At 600 K its phonons are strongly damped. Heat then also shifts their frequencies, which is left out, and can change the value by a third or more.", "A separate calculation of its harmonic spectrum, by frozen waves, found no imaginary mode at its own wavevectors."]}, "run_times": {"this_property": ["Drawing of randomly displaced supercells: 2 s on 4 vCPUs (AMD EPYC).", "r²SCAN single point, 70 runs: from 9 s (80 atoms, 2 k-points) to 26 s (80 atoms, 2×2×2 k-mesh) on 16 vCPUs (AMD EPYC), summing to 17 min.", "r²SCAN single point, 18 runs: from 11 s (48 atoms, 2 k-points) to 27 s (48 atoms, 4 k-points) on 4 vCPUs (AMD EPYC), summing to 5.6 min.", "r²SCAN DFPT permittivity and Born charges with their ground state (16 atoms, 80 k-points, further k-points of its own for the field's response): 25 s on 16 vCPUs (AMD EPYC).", "phono3py and FourPhonon, phonon Boltzmann transport with three-phonon scattering and randomly sampled four-phonon processes, after a fit of force constants to given forces (16 atoms, 441 three-phonon q-points): 2.1 min on 16 vCPUs (AMD EPYC).", "Together these used 5.6 vCPU-hours."]}}